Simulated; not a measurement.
{"formula": "Tl2CeAcSe4", "space_group": "P2/m", "property": "refractive index and optical absorption", "method": {"name": "r²SCAN+rVV10 by independent particles, moved to HSE06's gap, without excitons, local fields, phonons or spin–orbit coupling", "program": "dft", "known_error": "We have no test on magnets, and in our tests on 54 other crystals with direct gaps over 1.2 eV, it missed the refractive index measured below the gap by 3% on average."}, "notes": ["Spin–orbit coupling, which is left out, splits a partly filled f shell, and may change the gap and this spectrum markedly.", "The onsets share the error of HSE06's gap. We have no test on such magnets, and in our tests on 44 magnetic insulators of 3d metals HSE06 missed the measured gap by 0.7 eV on average.", "Coordinates of k are in the reciprocal axes of the conventional cell.", "The remaining notes are on the crystal's structure and ground state.", "r²SCAN leaves the 4f electron of trivalent Ce at the Fermi level, which can make an insulator a metal. A partly filled 4f shell has several states in r²SCAN, and a calculation can end in one that is up to 0.1 eV per atom above the lowest.", "r²SCAN+rVV10 can choose the wrong magnetic order, or give one to a crystal that really has none."], "caution": "Some of these results are doubtful; see the notes after them.", "structure": {"cell": {"a": 7.689, "b": 4.44, "c": 8.02, "beta": 108.64}, "sites": [["Tl", "1a", 0, 0, 0], ["Tl", "1e", 0.5, 0.5, 0], ["Ce", "1f", 0, 0.5, 0.5], ["Ac", "1g", 0.5, 0, 0.5], ["Se", "2m", 0.2292, 0, 0.7148], ["Se", "2n", 0.2506, 0.5, 0.2806]], "relaxed_in": "r²SCAN+rVV10", "starting_structure": "a calculated one from the Alexandria database"}, "values": {"refractive_index_at_long_wavelengths": 2.44, "electronic_permittivity": 5.96, "refractive_index_at_589_nm": 2.57, "birefringence_at_long_wavelengths": 0.002, "birefringence_at_589_nm": 0.007, "abbe_number": null, "onset_of_direct_absorption_at_1_per_μm_eV": 3.55, "onset_above_band_gap_eV": 1.45, "onset_of_direct_absorption_at_10_per_μm_eV": 4.3, "direct_absorption_at_589_nm_per_μm": 0, "efficiency_of_an_ideal_solar_cell_0.5_μm_thick_by_direct_absorption_percent": 3.7}, "ground_state": {"method": "r²SCAN+rVV10", "program": "dft", "energy_above_hull_meV_per_atom": 21, "magnetic_order": "ferromagnetic", "kind_of_order_is_decided_in_this_method": false}, "notes_on_the_results": {"notes": ["Every transition is moved up by 1.41 eV, which makes the least direct gap 2.36 eV, as in HSE06. The band gap in HSE06 is 2.10 eV, and without a phonon or the flip of a spin nothing is absorbed between the two.", "The transition across r²SCAN+rVV10's least direct gap, at the zone-boundary point k = (0, 0.5, 0.5), is forbidden or nearly so: its Kane energy 2|p|²/m is under 0.01 eV. The first transition at that point whose mean Kane energy is 1 eV or more lies 2.39 eV higher.", "Direct absorption that is under 1 per μm, but can still matter in a thick piece, begins at the least direct gap of 2.36 eV.", "Some polarisation reaches 1 per μm at 2.52 eV, but from 2.53 to 3.50 eV none does, and only at 3.68 eV do they all. The first polarisation lies along b and the last at 29° from c, 90° apart. In between, the strongest absorption falls back to 0.08 per μm, at 2.71 eV.", "Up to 9 eV, the mean ε₂, smoothed by 0.1 eV, has a peak of 15 at 6.1 eV.", "The mean index rises by 0.0901 from 656 to 486 nm, for an Abbe number of 17.4, which doesn't count, since the crystal absorbs at or near those wavelengths.", "Sunlight (AM1.5G) offers 12.6 mA/cm² above the band gap of 2.10 eV, of which a film 500 nm thick on a mirror, with no reflection at its front, absorbs 2.3 by direct transitions. With only the radiative loss of a perfect absorber with that gap, a film's efficiency would be 3.7%. That is as uncertain as the absorption near the edge.", "The shift exceeds the gap that it corrects, so the strength of the absorption near the edge is uncertain. Where that absorption is strong, the index is uncertain too, even at long wavelengths. In a magnet one shift for all transitions is crude, and those within an ion's own shell, which colour many such crystals, are missing. With Tl, spin–orbit coupling could lower the edge by anything from almost nothing to about 1.2 eV, and no value from this spectrum is corrected for that. If p, d or f levels of Tl form a band edge, spin–orbit coupling mixes them, which can brighten a weak or forbidden transition, though not one that parity forbids, and can shrink the spread between polarisations. r²SCAN+rVV10 misplaces the f levels of Ce, so the transitions from or to them are unreliable.", "A weaker band lies below the main absorption, and the onset at 1 per μm may be either's.", "The remaining notes are on the crystal's structure and ground state.", "The magnetic order is undecided, since the lowest states are too close to rank with confidence.", "The gap depends on the order: in r²SCAN+rVV10 and on the same k-points, another state, with opposed spins and no net moment, has a gap that is 0.07 eV wider.", "The magnetic order is in doubt, since the runs that ranked the orders may have filled the orbitals differently.", "Beside the open 4f shell of trivalent Ce, the gap in r²SCAN+rVV10 usually opens at the 4f levels, and one of this size was typically a third of HSE06's in our tests."]}, "run_times": {"this_property": ["HSE06 single point with band energies (8 atoms, 45 k-points, bands at 7 k-points, spin-polarised): 11 min on 32 vCPUs (Intel Xeon).", "r²SCAN+rVV10 single point with independent-particle optics, 2 runs (8 atoms, 144 k-points, spin-polarised): 1.8 min (1 k-point for the optics, 38 empty bands) and 9.8 min (70 empty bands, k·p interpolation between the k-points) on 16 vCPUs (Intel Xeon).", "Together these used 8.8 vCPU-hours."]}}